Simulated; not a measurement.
{"material": "amorphous SiO₂/largely crystalline HfO₂ with an oxide layer of 75% Sc and 25% Mo", "family": "dipole layers between amorphous silica and largely crystalline hafnia", "design": {"dopant": "Sc", "codopant": "Mo", "share": 25}, "added_cations_1e14_per_cm2": {"Mo": 1.81, "Sc": 5.44}, "method": "Learned potentials made this structure. NEP89 quenched the two films, and PET-MAD relaxed them, and then, with every mass set to 25 u, melted the middle of the stack at 5000 K, held it at 3200 K for 4.5 ps, cooled it to 1400 K in 9 ps and then to 100 K, and relaxed it. r²SCAN at 500 eV (PAW, Γ point, dipole correction) then relaxed it for up to 12 steps, towards 0.12 eV/Å. Atoms tagged 0 stayed where the potentials put them, and those tagged 2 moved as one body. The undoped stacks' and crystalline oxides' values were calculated beforehand in the DFT code, with the same PAW files. A threshold shift is the vacuum step of a blank, which is the same stack with a layer of HfO₂, less this stack's.", "check_against_measurements": "This method missed its check: for six elements, differences between mean shifts were 0.32 V off, where 0.25 was allowed and predicting no change gives 0.44. That supports a large change's direction, and not its size. The other quantities are unchecked. No measured shift was compared for Mo. Measured with Sc alone, in other stacks: −0.05 V for a whole film of its oxide, with fixed charge taken out (Adachi et al., ECS Transactions 11(4), 157, 2007).", "limits": "There is no silicon channel, gate metal or fixed charge, and the layer was put at the interface by hand. The potentials have no explicit long-range electrostatics. PET-MAD's energies favour large dipoles more than r²SCAN's do, so it probably exaggerates differences between layers. The slab's free faces can set its gap. The melt's height is fixed by an assumed volume for each oxide, which the added thickness mostly repeats.", "note": "This is one small glass. Its step scatters from glass to glass by 0.6 to 1.2 V, depending on the layer, so only the mean of many is a prediction. A state's shares are as the DFT code divides it among the atoms, and another division would give other shares.", "zero_of_the_shifts": "The blank only adds HfO₂ to HfO₂, which should shift nothing, yet its vacuum step lies 0.26 ± 0.05 V from that of the stack with no layer, for an unknown cause. So the zero of these shifts is unsure by about that much, and those from the blank were mostly more negative than the measured ones. This layer's mean shift is negative from the blank and positive from the stack with no layer, so the calculation doesn't show which way it moves a threshold.", "threshold_shift_of_all_cells_V": {"mean": -0.052, "standard_error": 0.078, "cells": 125, "mean_from_the_stack_with_no_layer": 0.204}, "r2SCAN": {"vacuum_step_hafnia_less_silica_eV": -1.435, "slab_gap_eV": 2.925, "highest_filled_state_shares": {"O": 0.94, "Si": 0.0, "Hf": 0.05, "Sc": 0.0, "Mo": 0.0}, "lowest_empty_state_shares": {"O": 0.4, "Si": 0.0, "Hf": 0.03, "Sc": 0.07, "Mo": 0.51}, "threshold_shift_V": -0.389, "largest_force_left_eV_per_angstrom": 0.099, "dopants": {"Mo": {"effective_coordination_number": 4.32, "oxygen_bond_angstrom": 1.821, "share_of_its_oxygens_on_Si": 0.0, "share_of_its_oxygens_on_Hf": 0.6}, "Sc": {"effective_coordination_number": 4.82, "oxygen_bond_angstrom": 2.047, "share_of_its_oxygens_on_Si": 0.19, "share_of_its_oxygens_on_Hf": 0.63}}, "Si_O_Si_bridges": 44, "oxygens_on_one_Si": 8, "O_O_bonds": 0}, "structure_from_the_learned_potentials": {"cell_angstrom": [10.5, 10.5, 29.0], "elements": "O Si O O O O O O Si Si O O O Si O O O Si O O Si O O O Si Si O Si Si Si Si O O O O O O Si Si O Si O Si O O O O O Si Si O O O Si O O O Si O O Si O Si O O Si Si O O O O O Hf O O O Hf O O O O O O O O O Hf O Hf O O O O O O O Hf O O O O O Hf O Hf O O O Hf O Hf Hf Hf O O O Hf O Hf Hf O O O Hf Hf O Hf O Hf O O Hf O O O Hf O Hf Hf Hf O Hf O O O O O O Sc Mo O Sc Sc O O O O Sc O Sc Sc O Mo O O O O", "tags": "11000011000111110101000110110001100010001001010111000100100101010110100021211122221122221212212211122111121222221212111121122122212211111212211111111111111111111111111", "positions_angstrom": [[10.07, 4.285, 11.811], [0.779, 1.159, 9.18], [7.84, 9.416, 5.558], [8.157, 5.403, 7.347], [1.144, 0.239, 5.805], [3.814, 4.537, 5.545], [6.1, 8.962, 10.355], [6.576, 1.002, 9.687], [5.002, 1.686, 6.08], [2.759, 5.348, 6.508], [5.724, 2.92, 5.334], [1.155, 8.002, 17.625], [4.214, 10.458, 9.363], [3.354, 0.23, 10.695], [7.31, 5.075, 11.601], [5.321, 6.995, 12.018], [7.448, 3.324, 8.856], [8.918, 5.32, 11.238], [1.737, 1.59, 7.927], [2.922, 8.096, 15.056], [8.158, 5.497, 5.72], [0.932, 2.723, 5.607], [3.029, 6.828, 5.926], [9.152, 5.156, 9.649], [1.088, 0.01, 15.358], [9.995, 9.21, 8.61], [9.843, 8.656, 10.102], [0.76, 3.198, 11.375], [6.322, 9.556, 6.124], [4.019, 7.942, 6.542], [8.679, 4.283, 8.398], [5.424, 5.723, 9.829], [9.226, 6.777, 11.776], [1.177, 5.092, 6.407], [6.14, 9.698, 7.742], [0.122, 8.522, 5.562], [9.052, 9.22, 12.652], [4.744, 5.787, 8.404], [5.435, 4.437, 5.789], [9.903, 0.354, 8.66], [5.738, 5.518, 11.405], [5.652, 0.36, 5.464], [0.051, 3.935, 6.185], [4.849, 3.101, 9.772], [9.838, 3.474, 7.579], [0.672, 2.213, 12.628], [8.956, 8.503, 7.598], [1.789, 0.32, 10.236], [9.894, 8.263, 11.698], [6.109, 2.406, 8.989], [4.578, 7.365, 7.979], [5.369, 8.294, 5.71], [9.338, 4.465, 5.231], [5.443, 8.633, 11.809], [8.583, 6.984, 5.32], [2.973, 9.179, 6.452], [0.281, 2.458, 10.006], [1.333, 9.26, 6.409], [5.412, 1.902, 7.626], [2.329, 3.694, 11.1], [9.041, 8.372, 5.976], [3.813, 9.382, 11.68], [1.845, 1.586, 6.307], [6.11, 9.271, 13.078], [5.596, 4.886, 7.351], [3.902, 3.182, 11.116], [5.811, 10.126, 9.253], [3.397, 1.702, 5.898], [0.943, 8.143, 12.166], [3.217, 5.222, 8.091], [0.969, 8.95, 7.965], [6.674, 5.241, 5.09], [6.47, 7.735, 23.483], [1.423, 9.16, 19.931], [10.426, 5.996, 23.857], [9.361, 6.036, 20.269], [9.71, 7.781, 16.513], [4.108, 2.667, 20.23], [2.368, 9.492, 23.904], [5.173, 9.484, 23.853], [2.687, 4.237, 22.08], [10.467, 4.248, 21.893], [2.514, 0.832, 18.976], [9.281, 2.373, 20.309], [2.369, 5.987, 23.898], [7.942, 0.738, 22.092], [6.468, 0.736, 23.48], [7.614, 9.489, 23.91], [2.905, 4.22, 19.445], [10.473, 0.739, 21.896], [4.123, 9.41, 20.164], [10.418, 2.5, 23.847], [2.692, 0.737, 22.089], [0.469, 1.566, 15.566], [5.223, 7.729, 21.895], [7.945, 7.742, 22.099], [1.303, 2.036, 17.545], [8.68, 6.006, 16.881], [6.294, 0.11, 15.62], [5.216, 4.234, 21.887], [2.362, 2.492, 23.899], [6.484, 5.988, 20.226], [4.993, 0.716, 19.479], [9.304, 10.002, 20.234], [6.112, 4.021, 19.941], [10.475, 7.753, 21.904], [7.98, 4.302, 18.855], [7.939, 4.243, 22.087], [3.807, 5.986, 22.37], [7.61, 2.489, 23.898], [9.057, 5.992, 22.383], [1.219, 4.241, 23.477], [0.712, 0.548, 20.068], [5.222, 0.731, 21.892], [1.189, 5.567, 19.336], [5.172, 5.98, 23.849], [0.343, 7.434, 19.67], [1.282, 2.853, 19.697], [2.737, 9.396, 18.26], [8.504, 4.027, 16.719], [5.168, 2.487, 23.846], [5.166, 1.873, 17.62], [3.787, 1.58, 11.516], [1.225, 7.742, 23.487], [1.219, 0.741, 23.481], [3.695, 5.921, 20.307], [3.808, 9.488, 22.375], [7.614, 5.985, 23.908], [9.052, 2.492, 22.373], [9.297, 7.923, 18.493], [10.424, 9.5, 23.868], [3.803, 2.488, 22.369], [6.654, 2.039, 19.85], [10.289, 3.51, 17.674], [7.902, 1.873, 17.151], [9.802, 2.279, 14.067], [6.548, 3.835, 16.235], [6.465, 4.236, 23.475], [8.305, 0.975, 19.116], [9.061, 9.492, 22.387], [2.693, 7.74, 22.092], [10.091, 4.138, 19.632], [4.843, 4.509, 18.486], [3.383, 5.515, 15.854], [10.484, 9.362, 15.453], [1.856, 10.467, 13.958], [6.771, 10.211, 18.881], [2.039, 0.101, 16.679], [6.383, 9.145, 17.199], [6.178, 1.8, 16.164], [8.231, 1.19, 14.091], [5.008, 7.342, 19.738], [4.479, 4.002, 16.581], [6.253, 7.472, 18.151], [2.7, 3.486, 17.512], [10.306, 0.853, 18.324], [0.775, 6.496, 15.741], [2.374, 8.83, 13.166], [7.972, 8.625, 15.895], [7.844, 6.43, 18.794], [7.794, 9.734, 14.069], [4.892, 2.459, 15.123], [2.43, 6.943, 16.292], [3.481, 7.42, 17.798], [4.568, 9.926, 17.744], [9.256, 3.9, 14.903], [4.748, 4.323, 11.972]]}, "structure_after_r2SCAN": {"cell_angstrom": [10.5, 10.5, 29.0], "elements": "O Si O O O O O O Si Si O O O Si O O O Si O O Si O O O Si Si O Si Si Si Si O O O O O O Si Si O Si O Si O O O O O Si Si O O O Si O O O Si O O Si O Si O O Si Si O O O O O Hf O O O Hf O O O O O O O O O Hf O Hf O O O O O O O Hf O O O O O Hf O Hf O O O Hf O Hf Hf Hf O O O Hf O Hf Hf O O O Hf Hf O Hf O Hf O O Hf O O O Hf O Hf Hf Hf O Hf O O O O O O Sc Mo O Sc Sc O O O O Sc O Sc Sc O Mo O O O O", "tags": "11000011000111110101000110110001100010001001010111000100100101010110100021211122221122221212212211122111121222221212111121122122212211111212211111111111111111111111111", "positions_angstrom": [[10.009, 4.178, 11.826], [0.779, 1.152, 9.172], [7.84, 9.416, 5.558], [8.157, 5.403, 7.347], [1.144, 0.239, 5.805], [3.814, 4.537, 5.545], [6.09, 8.96, 10.331], [6.57, 1.003, 9.69], [5.002, 1.686, 6.08], [2.759, 5.348, 6.508], [5.724, 2.92, 5.334], [1.172, 7.943, 17.55], [4.205, 10.469, 9.347], [3.343, 0.233, 10.68], [7.291, 5.076, 11.601], [5.287, 7.0, 11.995], [7.448, 3.324, 8.856], [8.905, 5.275, 11.25], [1.737, 1.59, 7.927], [2.946, 8.066, 14.997], [8.158, 5.497, 5.72], [0.932, 2.723, 5.607], [3.029, 6.828, 5.926], [9.16, 5.127, 9.662], [1.082, -0.007, 15.26], [9.995, 9.21, 8.61], [9.839, 8.619, 10.083], [0.776, 3.175, 11.342], [6.322, 9.556, 6.124], [4.019, 7.942, 6.542], [8.679, 4.283, 8.398], [5.43, 5.72, 9.821], [9.274, 6.714, 11.784], [1.177, 5.092, 6.407], [6.14, 9.698, 7.742], [0.122, 8.522, 5.562], [9.074, 9.166, 12.618], [4.744, 5.787, 8.404], [5.435, 4.437, 5.789], [9.903, 0.354, 8.66], [5.721, 5.522, 11.399], [5.652, 0.36, 5.464], [0.051, 3.935, 6.185], [4.854, 3.109, 9.76], [9.838, 3.474, 7.579], [0.767, 2.172, 12.575], [8.956, 8.503, 7.598], [1.778, 0.311, 10.222], [9.919, 8.21, 11.671], [6.11, 2.406, 8.986], [4.578, 7.365, 7.979], [5.369, 8.294, 5.71], [9.338, 4.465, 5.231], [5.428, 8.637, 11.78], [8.583, 6.984, 5.32], [2.973, 9.179, 6.452], [0.275, 2.461, 9.974], [1.333, 9.26, 6.409], [5.412, 1.902, 7.626], [2.325, 3.711, 11.043], [9.041, 8.372, 5.976], [3.815, 9.388, 11.651], [1.845, 1.586, 6.307], [6.124, 9.262, 13.037], [5.596, 4.886, 7.351], [3.892, 3.189, 11.088], [5.8, 10.134, 9.245], [3.397, 1.702, 5.898], [0.974, 8.084, 12.104], [3.217, 5.222, 8.091], [0.969, 8.95, 7.965], [6.674, 5.241, 5.09], [6.481, 7.69, 23.39], [1.421, 9.135, 19.832], [10.438, 5.952, 23.763], [9.378, 6.006, 20.176], [9.71, 7.753, 16.428], [4.115, 2.632, 20.14], [2.379, 9.448, 23.81], [5.184, 9.439, 23.759], [2.698, 4.193, 21.986], [10.478, 4.204, 21.8], [2.519, 0.797, 18.871], [9.301, 2.331, 20.214], [2.38, 5.942, 23.804], [7.954, 0.694, 21.999], [6.48, 0.691, 23.386], [7.626, 9.444, 23.816], [2.916, 4.175, 19.355], [10.485, 0.695, 21.803], [4.13, 9.371, 20.063], [10.43, 2.455, 23.754], [2.704, 0.693, 21.995], [0.475, 1.553, 15.454], [5.235, 7.685, 21.801], [7.956, 7.698, 22.005], [1.304, 2.01, 17.434], [8.673, 5.989, 16.797], [6.311, 0.098, 15.534], [5.227, 4.19, 21.793], [2.374, 2.447, 23.805], [6.498, 5.956, 20.15], [4.998, 0.683, 19.371], [9.307, 9.977, 20.14], [6.129, 3.995, 19.855], [10.486, 7.709, 21.81], [7.997, 4.279, 18.774], [7.95, 4.199, 21.993], [3.818, 5.942, 22.276], [7.621, 2.444, 23.805], [9.068, 5.948, 22.289], [1.23, 4.196, 23.383], [0.719, 0.537, 19.97], [5.233, 0.686, 21.798], [1.204, 5.518, 19.246], [5.183, 5.935, 23.755], [0.358, 7.405, 19.576], [1.288, 2.813, 19.6], [2.735, 9.362, 18.154], [8.515, 4.012, 16.632], [5.179, 2.443, 23.752], [5.159, 1.863, 17.53], [3.775, 1.59, 11.488], [1.236, 7.698, 23.393], [1.231, 0.697, 23.388], [3.713, 5.872, 20.217], [3.82, 9.443, 22.282], [7.626, 5.941, 23.814], [9.064, 2.448, 22.28], [9.312, 7.896, 18.407], [10.436, 9.456, 23.774], [3.814, 2.444, 22.275], [6.664, 2.008, 19.757], [10.306, 3.496, 17.579], [7.91, 1.862, 17.07], [9.821, 2.3, 13.949], [6.563, 3.821, 16.168], [6.476, 4.192, 23.381], [8.306, 0.941, 19.02], [9.072, 9.448, 22.294], [2.705, 7.696, 21.998], [10.104, 4.104, 19.54], [4.864, 4.487, 18.401], [3.367, 5.464, 15.76], [10.472, 9.356, 15.382], [1.861, 10.415, 13.869], [6.771, 10.189, 18.762], [2.036, 0.074, 16.577], [6.359, 9.104, 17.087], [6.194, 1.783, 16.085], [8.285, 1.178, 13.99], [5.015, 7.31, 19.656], [4.499, 3.973, 16.504], [6.271, 7.459, 18.088], [2.721, 3.435, 17.424], [10.312, 0.836, 18.228], [0.766, 6.491, 15.638], [2.4, 8.764, 13.126], [7.967, 8.585, 15.812], [7.857, 6.408, 18.715], [7.823, 9.728, 14.024], [4.936, 2.459, 15.025], [2.43, 6.896, 16.212], [3.495, 7.384, 17.706], [4.563, 9.895, 17.64], [9.272, 3.894, 14.822], [4.722, 4.333, 11.953]]}, "run_times": ["melt and quench of 2 cells with the learned potential PET-MAD, 64 runs (167 atoms): 2,486 to 5,265 s each on 4 vCPUs (AMD EPYC, Intel Xeon).", "r²SCAN relaxation, 127 runs (167 atoms): 100 to 968 s each on 16 vCPUs (AMD EPYC, Intel Xeon).", "HSE06 single point, 4 runs (167 atoms): 435 to 449 s each on 16 vCPUs (AMD EPYC)."]}